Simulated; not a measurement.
{"material": "amorphous Sr₀.₇Si₀.₃O₀.₇₉N₀.₃₄ on GaN", "family": "amorphous insulators on GaN and silicon carbide", "design": {"channel": "GaN", "host": "Sr", "guest": "Si", "share": 0.3, "nitrogen": 0.3}, "what": "one periodic stack of amorphous Sr₀.₇Si₀.₃O₀.₇₉N₀.₃₄ and GaN(0001), with two interfaces", "formula": "Ga120Sr37H18N140O48Si16", "method": "Quenched from the melt with the learned potential PET-MAD, and partly relaxed in r²SCAN with the channel's inner planes held. The barriers use this stack's line-up, HSE06 edges for the channel, and dielectric-dependent PBE0 edges for the vibrating glass. The channel is two mirrored halves, whose backs are capped with hydrogen and face each other across a gap.", "check_against_measurements": {"summary": "Barriers for holes were compared with 18 photoemission values from three groups, mostly of simple oxides on GaN. A change of insulator within one group's values was 0.63 eV off, against 1.03 eV for predicting no change, but among the metal oxides alone it was hardly better than predicting no change. Barriers for electrons failed the same check (1.6 eV off, no better than no change), and oxynitrides, the interface's own dipole and the other properties are unchecked.", "properties": {"barrier for holes": {"bar": "missed, with an error in a change of 0.63 eV, where 0.5 was allowed and predicting no change gives 1.03", "least_change_taken_as_resolved": "0.65 eV"}}, "failed": {"barrier for electrons": "an error in a change of 1.63 eV, against a bar of 0.50 and 1.60 for predicting no change"}}, "known_limit": "Against 12 measured cases on GaN and SiC, ten of this method's conduction edges were within about 0.8 eV, as often high as low. MgO's was about 3 eV too low, and that of an oxide of Al and Ti 1.5 eV too high. So a change in the barrier for electrons between insulators was no better than predicting none.", "caveats": ["By our own rule, a cell is partly crystallised if its cations' strongest Bragg peak is over half a perfect crystal's. Glassy ones have 0.15 to 0.4 of it, and some lie between.", "The hybrid's gaps of these glasses can miss those of real films by about 2 eV either way. Silica's is 9.9 eV against a measured 8.9 (Afanas'ev and Stesmans, 2000), and MgO's barriers on GaN are 2.3 eV for holes and 0.1 for electrons, against a measured 1.2 and 2.8 (Supardan and colleagues, 2019)."], "quench_ps": 13.8, "partly_crystallised": false, "strongest_bragg_peak_of_the_cations": 0.221, "barriers_ev": {"electrons": null, "holes": null}, "r2scan_gap_at_one_k_point_ev": 0.022, "largest_force_left_ev_angstrom": 0.215, "structure_from_learned_potential": {"lattice_angstrom": [[9.567, 5.524, 0.0], [-9.567, 5.524, 0.0], [0.0, 0.0, 51.209]], "sites_fractional": [["Ga", 0.0012, 0.4999, 0.5471], ["Ga", 0.1773, 0.835, 0.5469], ["Ga", 0.0003, 0.0012, 0.541], ["Ga", 0.1637, 0.3339, 0.547], ["Ga", 0.3313, 0.6621, 0.5453], ["Ga", 0.3308, 0.159, 0.5521], ["Ga", 0.4984, 0.4971, 0.5476], ["Ga", 0.672, 0.8267, 0.5501], ["Ga", 0.5014, 0.9952, 0.5501], ["Ga", 0.6658, 0.3325, 0.5482], ["Ga", 0.8287, 0.6639, 0.5367], ["Ga", 0.828, 0.1769, 0.5541], ["N", 0.1652, 0.6664, 0.5339], ["N", 0.3379, 0.0015, 0.5353], ["N", 0.1681, 0.1676, 0.5358], ["N", 0.3329, 0.4947, 0.5346], ["N", 0.5057, 0.828, 0.5366], ["N", 0.496, 0.3285, 0.5372], ["N", 0.6618, 0.6629, 0.5334], ["N", 0.8319, 0.0033, 0.5389], ["N", 0.6651, 0.1653, 0.5363], ["N", 0.8339, 0.4991, 0.5342], ["N", 0.0013, 0.8324, 0.5358], ["N", 0.9954, 0.3298, 0.5354], ["Ga", 0.1662, 0.6663, 0.4964], ["Ga", 0.3357, 0.0018, 0.4976], ["Ga", 0.1704, 0.1698, 0.4968], ["Ga", 0.3331, 0.4992, 0.4967], ["Ga", 0.5006, 0.8336, 0.4978], ["Ga", 0.4992, 0.3318, 0.4981], ["Ga", 0.6619, 0.6663, 0.4954], ["Ga", 0.8303, 0.0016, 0.4976], ["Ga", 0.6665, 0.1657, 0.4982], ["Ga", 0.8334, 0.4958, 0.4956], ["Ga", 0.0034, 0.8347, 0.4951], ["Ga", 0.9986, 0.3316, 0.4975], ["N", 0.0, 0.5, 0.4847], ["N", 0.1667, 0.8333, 0.4847], ["N", 0.0, 0.0, 0.4847], ["N", 0.1667, 0.3333, 0.4847], ["N", 0.3333, 0.6667, 0.4847], ["N", 0.3333, 0.1667, 0.4847], ["N", 0.5, 0.5, 0.4847], ["N", 0.6667, 0.8333, 0.4847], ["N", 0.5, 0.0, 0.4847], ["N", 0.6667, 0.3333, 0.4847], ["N", 0.8333, 0.6667, 0.4847], ["N", 0.8333, 0.1667, 0.4847], ["Ga", 0.0, 0.5, 0.4465], ["Ga", 0.1667, 0.8333, 0.4465], ["Ga", 0.0, 0.0, 0.4465], ["Ga", 0.1667, 0.3333, 0.4465], ["Ga", 0.3333, 0.6667, 0.4465], ["Ga", 0.3333, 0.1667, 0.4465], ["Ga", 0.5, 0.5, 0.4465], ["Ga", 0.6667, 0.8333, 0.4465], ["Ga", 0.5, 0.0, 0.4465], ["Ga", 0.6667, 0.3333, 0.4465], ["Ga", 0.8333, 0.6667, 0.4465], ["Ga", 0.8333, 0.1667, 0.4465], ["N", 0.1667, 0.6667, 0.434], ["N", 0.3333, 1.0, 0.434], ["N", 0.1667, 0.1667, 0.434], ["N", 0.3333, 0.5, 0.434], ["N", 0.5, 0.8333, 0.434], ["N", 0.5, 0.3333, 0.434], ["N", 0.6667, 0.6667, 0.434], ["N", 0.8333, 1.0, 0.434], ["N", 0.6667, 0.1667, 0.434], ["N", 0.8333, 0.5, 0.434], ["N", 0.0, 0.8333, 0.434], ["N", 1.0, 0.3333, 0.434], ["Ga", 0.1667, 0.6667, 0.3958], ["Ga", 0.3333, 1.0, 0.3958], ["Ga", 0.1667, 0.1667, 0.3958], ["Ga", 0.3333, 0.5, 0.3958], ["Ga", 0.5, 0.8333, 0.3958], ["Ga", 0.5, 0.3333, 0.3958], ["Ga", 0.6667, 0.6667, 0.3958], ["Ga", 0.8333, 1.0, 0.3958], ["Ga", 0.6667, 0.1667, 0.3958], ["Ga", 0.8333, 0.5, 0.3958], ["Ga", 0.0, 0.8333, 0.3958], ["Ga", 1.0, 0.3333, 0.3958], ["N", 0.0, 0.5, 0.3833], ["N", 0.1667, 0.8333, 0.3833], ["N", 0.0, 0.0, 0.3833], ["N", 0.1667, 0.3333, 0.3833], ["N", 0.3333, 0.6667, 0.3833], ["N", 0.3333, 0.1667, 0.3833], ["N", 0.5, 0.5, 0.3833], ["N", 0.6667, 0.8333, 0.3833], ["N", 0.5, 0.0, 0.3833], ["N", 0.6667, 0.3333, 0.3833], ["N", 0.8333, 0.6667, 0.3833], ["N", 0.8333, 0.1667, 0.3833], ["Ga", 0.0, 0.5, 0.345], ["Ga", 0.1667, 0.8333, 0.345], ["Ga", 0.0, 0.0, 0.345], ["Ga", 0.1667, 0.3333, 0.345], ["Ga", 0.3333, 0.6667, 0.345], ["Ga", 0.3333, 0.1667, 0.345], ["Ga", 0.5, 0.5, 0.345], ["Ga", 0.6667, 0.8333, 0.345], ["Ga", 0.5, 0.0, 0.345], ["Ga", 0.6667, 0.3333, 0.345], ["Ga", 0.8333, 0.6667, 0.345], ["Ga", 0.8333, 0.1667, 0.345], ["N", 0.1667, 0.6667, 0.3325], ["N", 0.3333, 1.0, 0.3325], ["N", 0.1667, 0.1667, 0.3325], ["N", 0.3333, 0.5, 0.3325], ["N", 0.5, 0.8333, 0.3325], ["N", 0.5, 0.3333, 0.3325], ["N", 0.6667, 0.6667, 0.3325], ["N", 0.8333, 1.0, 0.3325], ["N", 0.6667, 0.1667, 0.3325], ["N", 0.8333, 0.5, 0.3325], ["N", 0.0, 0.8333, 0.3325], ["N", 1.0, 0.3333, 0.3325], ["H", 0.3333, 1.0, 0.3126], ["H", 0.1667, 0.1667, 0.3126], ["H", 0.3333, 0.5, 0.3126], ["H", 0.5, 0.8333, 0.3126], ["H", 0.6667, 0.6667, 0.3126], ["H", 0.6667, 0.1667, 0.3126], ["H", 0.8333, 0.5, 0.3126], ["H", 0.0, 0.8333, 0.3126], ["H", 1.0, 0.3333, 0.3126], ["Ga", 0.9968, 0.497, 0.0086], ["Ga", 0.14, 0.815, 0.9985], ["Ga", 0.0074, 0.0076, 0.0126], ["Ga", 0.1708, 0.341, 0.9961], ["Ga", 0.3255, 0.6719, 0.9994], ["Ga", 0.3369, 0.1751, 0.9969], ["Ga", 0.5012, 0.5041, 0.997], ["Ga", 0.6752, 0.8293, 0.9976], ["Ga", 0.4982, 0.9986, 0.0054], ["Ga", 0.6706, 0.3407, 0.9977], ["Ga", 0.8584, 0.6819, 0.9998], ["Ga", 0.8335, 0.168, 0.9973], ["N", 0.1617, 0.6674, 0.0144], ["N", 0.3242, 0.9944, 0.0071], ["N", 0.175, 0.1768, 0.0123], ["N", 0.334, 0.5076, 0.0113], ["N", 0.5057, 0.8333, 0.0109], ["N", 0.5017, 0.3348, 0.0111], ["N", 0.6763, 0.6657, 0.0108], ["N", 0.834, 0.002, 0.012], ["N", 0.6668, 0.1689, 0.011], ["N", 0.8327, 0.5032, 0.0135], ["N", 0.0042, 0.8412, 0.0174], ["N", 0.0002, 0.33, 0.0117], ["Ga", 0.1683, 0.6682, 0.0523], ["Ga", 0.3302, 0.9997, 0.0507], ["Ga", 0.1727, 0.173, 0.0517], ["Ga", 0.3341, 0.501, 0.0496], ["Ga", 0.5008, 0.8309, 0.0508], ["Ga", 0.501, 0.3348, 0.0497], ["Ga", 0.6674, 0.6655, 0.0497], ["Ga", 0.8288, 0.9994, 0.0515], ["Ga", 0.6688, 0.1696, 0.0507], ["Ga", 0.8307, 0.5003, 0.0518], ["Ga", 0.9995, 0.8305, 0.054], ["Ga", 0.0009, 0.3306, 0.0511], ["N", 0.0, 0.5, 0.0632], ["N", 0.1667, 0.8333, 0.0632], ["N", 0.0, 0.0, 0.0632], ["N", 0.1667, 0.3333, 0.0632], ["N", 0.3333, 0.6667, 0.0632], ["N", 0.3333, 0.1667, 0.0632], ["N", 0.5, 0.5, 0.0632], ["N", 0.6667, 0.8333, 0.0632], ["N", 0.5, 0.0, 0.0632], ["N", 0.6667, 0.3333, 0.0632], ["N", 0.8333, 0.6667, 0.0632], ["N", 0.8333, 0.1667, 0.0632], ["Ga", 0.0, 0.5, 0.1014], ["Ga", 0.1667, 0.8333, 0.1014], ["Ga", 0.0, 0.0, 0.1014], ["Ga", 0.1667, 0.3333, 0.1014], ["Ga", 0.3333, 0.6667, 0.1014], ["Ga", 0.3333, 0.1667, 0.1014], ["Ga", 0.5, 0.5, 0.1014], ["Ga", 0.6667, 0.8333, 0.1014], ["Ga", 0.5, 0.0, 0.1014], ["Ga", 0.6667, 0.3333, 0.1014], ["Ga", 0.8333, 0.6667, 0.1014], ["Ga", 0.8333, 0.1667, 0.1014], ["N", 0.1667, 0.6667, 0.1139], ["N", 0.3333, 1.0, 0.1139], ["N", 0.1667, 0.1667, 0.1139], ["N", 0.3333, 0.5, 0.1139], ["N", 0.5, 0.8333, 0.1139], ["N", 0.5, 0.3333, 0.1139], ["N", 0.6667, 0.6667, 0.1139], ["N", 0.8333, 1.0, 0.1139], ["N", 0.6667, 0.1667, 0.1139], ["N", 0.8333, 0.5, 0.1139], ["N", 0.0, 0.8333, 0.1139], ["N", 1.0, 0.3333, 0.1139], ["Ga", 0.1667, 0.6667, 0.1522], ["Ga", 0.3333, 1.0, 0.1522], ["Ga", 0.1667, 0.1667, 0.1522], ["Ga", 0.3333, 0.5, 0.1522], ["Ga", 0.5, 0.8333, 0.1522], ["Ga", 0.5, 0.3333, 0.1522], ["Ga", 0.6667, 0.6667, 0.1522], ["Ga", 0.8333, 1.0, 0.1522], ["Ga", 0.6667, 0.1667, 0.1522], ["Ga", 0.8333, 0.5, 0.1522], ["Ga", 0.0, 0.8333, 0.1522], ["Ga", 1.0, 0.3333, 0.1522], ["N", 0.0, 0.5, 0.1647], ["N", 0.1667, 0.8333, 0.1647], ["N", 0.0, 0.0, 0.1647], ["N", 0.1667, 0.3333, 0.1647], ["N", 0.3333, 0.6667, 0.1647], ["N", 0.3333, 0.1667, 0.1647], ["N", 0.5, 0.5, 0.1647], ["N", 0.6667, 0.8333, 0.1647], ["N", 0.5, 0.0, 0.1647], ["N", 0.6667, 0.3333, 0.1647], ["N", 0.8333, 0.6667, 0.1647], ["N", 0.8333, 0.1667, 0.1647], ["Ga", 0.0, 0.5, 0.2029], ["Ga", 0.1667, 0.8333, 0.2029], ["Ga", 0.0, 0.0, 0.2029], ["Ga", 0.1667, 0.3333, 0.2029], ["Ga", 0.3333, 0.6667, 0.2029], ["Ga", 0.3333, 0.1667, 0.2029], ["Ga", 0.5, 0.5, 0.2029], ["Ga", 0.6667, 0.8333, 0.2029], ["Ga", 0.5, 0.0, 0.2029], ["Ga", 0.6667, 0.3333, 0.2029], ["Ga", 0.8333, 0.6667, 0.2029], ["Ga", 0.8333, 0.1667, 0.2029], ["N", 0.1667, 0.6667, 0.2154], ["N", 0.3333, 1.0, 0.2154], ["N", 0.1667, 0.1667, 0.2154], ["N", 0.3333, 0.5, 0.2154], ["N", 0.5, 0.8333, 0.2154], ["N", 0.5, 0.3333, 0.2154], ["N", 0.6667, 0.6667, 0.2154], ["N", 0.8333, 1.0, 0.2154], ["N", 0.6667, 0.1667, 0.2154], ["N", 0.8333, 0.5, 0.2154], ["N", 0.0, 0.8333, 0.2154], ["N", 1.0, 0.3333, 0.2154], ["H", 0.3333, 1.0, 0.2353], ["H", 0.1667, 0.1667, 0.2353], ["H", 0.3333, 0.5, 0.2353], ["H", 0.5, 0.8333, 0.2353], ["H", 0.6667, 0.6667, 0.2353], ["H", 0.6667, 0.1667, 0.2353], ["H", 0.8333, 0.5, 0.2353], ["H", 0.0, 0.8333, 0.2353], ["H", 1.0, 0.3333, 0.2353], ["Sr", 0.7415, 0.8289, 0.8889], ["O", 0.3171, 0.3968, 0.6668], ["O", 0.2789, 0.9563, 0.6283], ["Sr", 0.9263, 0.1741, 0.7756], ["Si", 0.2398, 0.2724, 0.8442], ["Sr", 0.4743, 0.7103, 0.9432], ["O", 0.9905, 0.4339, 0.709], ["N", 0.3198, 0.4415, 0.7793], ["Sr", 0.3482, 0.3594, 0.6169], ["N", 0.8204, 0.4137, 0.6305], ["N", 0.2765, 0.4419, 0.8369], ["O", 0.0589, 0.6617, 0.7614], ["Si", 0.7228, 0.6569, 0.6885], ["Si", 0.3986, 0.8782, 0.8977], ["N", 0.5096, 0.8143, 0.8931], ["N", 0.0274, 0.2668, 0.6783], ["O", 0.7084, 0.3703, 0.5832], ["Sr", 0.7809, 0.2439, 0.6743], ["Sr", 0.083, 0.2888, 0.9161], ["N", 0.4882, 0.4969, 0.9602], ["O", 0.0665, 0.0129, 0.7564], ["Sr", 0.9317, 0.0046, 0.9553], ["O", 0.9025, 0.4757, 0.8622], ["N", 0.7393, 0.5262, 0.6735], ["Sr", 0.9835, 0.1124, 0.605], ["O", 0.1898, 0.1409, 0.6895], ["O", 0.1658, 0.0015, 0.9019], ["Si", 0.3399, 0.3527, 0.9501], ["Si", 0.0737, 0.3456, 0.7087], ["Si", 0.7051, 0.4693, 0.6416], ["O", 0.7317, 0.7845, 0.5831], ["Sr", 0.6158, 0.2559, 0.7827], ["N", 0.8252, 0.2032, 0.5913], ["Sr", 0.073, 0.5867, 0.9425], ["N", 0.1795, 0.3295, 0.9597], ["O", 0.3339, 0.1954, 0.9589], ["Sr", 0.2191, 0.5719, 0.7552], ["Sr", 0.1901, 0.8975, 0.77], ["Si", 0.1467, 0.4897, 0.594], ["N", 0.4143, 0.8819, 0.7431], ["O", 0.8953, 0.5993, 0.9066], ["O", 0.7021, 0.8202, 0.9614], ["Sr", 0.0818, 0.7644, 0.875], ["Sr", 0.357, 0.881, 0.693], ["Si", 0.8524, 0.4478, 0.8932], ["N", 0.0565, 0.3986, 0.799], ["N", 0.6329, 0.6485, 0.8505], ["N", 0.9998, 0.7435, 0.9683], ["O", 0.394, 0.2766, 0.85], ["Sr", 0.9262, 0.6793, 0.5961], ["N", 0.296, 0.1354, 0.588], ["O", 0.5392, 0.5923, 0.69], ["Sr", 0.0844, 0.547, 0.6636], ["Sr", 0.5385, 0.1432, 0.616], ["Sr", 0.4791, 0.3139, 0.6882], ["O", 0.456, 0.0154, 0.9179], ["O", 0.8007, 0.8093, 0.6731], ["Sr", 0.0783, 0.9219, 0.6582], ["O", 0.7096, 0.5981, 0.6208], ["O", 0.485, 0.0363, 0.8075], ["O", 0.3563, 0.6654, 0.675], ["O", 0.1743, 0.836, 0.5829], ["Sr", 0.5158, 0.5283, 0.8074], ["Sr", 0.305, 0.0311, 0.8322], ["O", 0.928, 0.3775, 0.9096], ["Si", 0.5224, 0.0533, 0.7403], ["Sr", 0.5797, 0.9546, 0.8463], ["Sr", 0.5639, 0.9056, 0.7844], ["Si", 0.6211, 0.6566, 0.6025], ["O", 0.7038, 0.461, 0.8062], ["O", 0.8393, 0.1511, 0.9619], ["O", 0.1525, 0.3476, 0.584], ["O", 0.0231, 0.2291, 0.7321], ["O", 0.1808, 0.5162, 0.6244], ["O", 0.7885, 0.0528, 0.8157], ["Sr", 0.3619, 0.7864, 0.6135], ["Sr", 0.2549, 0.2527, 0.7457], ["O", 0.2813, 0.6201, 0.5796], ["Sr", 0.3909, 0.5558, 0.8768], ["O", 0.7113, 0.3662, 0.9628], ["O", 0.2953, 0.7178, 0.9658], ["O", 0.6808, 0.3436, 0.8944], ["Si", 0.0583, 0.0392, 0.8866], ["O", 0.1398, 0.1744, 0.6405], ["N", 0.4946, 0.1798, 0.7301], ["O", 0.5417, 0.3401, 0.6406], ["O", 0.3414, 0.3649, 0.9171], ["O", 0.5352, 0.7029, 0.6208], ["O", 0.9654, 0.9061, 0.8669], ["O", 0.6732, 0.1043, 0.756], ["O", 0.579, 0.0306, 0.6622], ["Si", 0.365, 0.5341, 0.6878], ["O", 0.7845, 0.6981, 0.7176], ["O", 0.3676, 0.936, 0.8693], ["N", 0.9978, 0.4938, 0.5846], ["O", 0.1168, 0.7624, 0.6844], ["O", 0.2408, 0.7596, 0.9092], ["Si", 0.1599, 0.2408, 0.6694], ["Sr", 0.6965, 0.1937, 0.9341], ["Sr", 0.9545, 0.9504, 0.8205], ["Sr", 0.6619, 0.4395, 0.8515], ["Si", 0.2048, 0.9746, 0.6018], ["Sr", 0.9677, 0.2859, 0.8423], ["O", 0.9444, 0.0354, 0.9084], ["Si", 0.8384, 0.3602, 0.5986], ["Sr", 0.9489, 0.6188, 0.7201], ["O", 0.0395, 0.9213, 0.61], ["Sr", 0.6038, 0.826, 0.6606], ["Sr", 0.4051, 0.2007, 0.8974], ["O", 0.0951, 0.8313, 0.8174], ["O", 0.4924, 0.9677, 0.5846], ["O", 0.5167, 0.5247, 0.5836], ["Si", 0.2021, 0.3806, 0.8047], ["Sr", 0.2459, 0.9394, 0.9439], ["N", 0.2554, 0.4549, 0.7132], ["Sr", 0.946, 0.9757, 0.7179], ["Sr", 0.9713, 0.5808, 0.804], ["N", 0.622, 0.7499, 0.842], ["N", 0.1325, 0.1971, 0.871], ["Sr", 0.7345, 0.5719, 0.9455], ["N", 0.1536, 0.1994, 0.8149]]}, "structure_after_r2scan": {"lattice_angstrom": [[9.567, 5.524, 0.0], [-9.567, 5.524, 0.0], [0.0, 0.0, 51.209]], "sites_fractional": [["Ga", 0.9994, 0.4987, 0.5472], ["Ga", 0.1732, 0.834, 0.5471], ["Ga", 0.0007, 0.0033, 0.5499], ["Ga", 0.1614, 0.3295, 0.5474], ["Ga", 0.3292, 0.6605, 0.5457], ["Ga", 0.3263, 0.1572, 0.5523], ["Ga", 0.4971, 0.4966, 0.5477], ["Ga", 0.6721, 0.8283, 0.5497], ["Ga", 0.4992, 0.9935, 0.5501], ["Ga", 0.6642, 0.332, 0.5481], ["Ga", 0.8301, 0.6658, 0.5372], ["Ga", 0.826, 0.1728, 0.554], ["N", 0.1641, 0.6657, 0.5342], ["N", 0.3359, 0.9996, 0.5355], ["N", 0.1683, 0.1673, 0.5356], ["N", 0.3311, 0.4938, 0.5348], ["N", 0.5025, 0.8259, 0.5366], ["N", 0.495, 0.3282, 0.5372], ["N", 0.6612, 0.6622, 0.5337], ["N", 0.8285, 0.0028, 0.5378], ["N", 0.6631, 0.1648, 0.5364], ["N", 0.8324, 0.4984, 0.5343], ["N", 0.0014, 0.8336, 0.5355], ["N", 0.9947, 0.3295, 0.5355], ["Ga", 0.1661, 0.6667, 0.4967], ["Ga", 0.3353, 0.0016, 0.4979], ["Ga", 0.168, 0.1674, 0.4978], ["Ga", 0.3324, 0.4984, 0.497], ["Ga", 0.501, 0.8335, 0.498], ["Ga", 0.4981, 0.3312, 0.4984], ["Ga", 0.6624, 0.6665, 0.4957], ["Ga", 0.8325, 0.0019, 0.4988], ["Ga", 0.6668, 0.1653, 0.4984], ["Ga", 0.8333, 0.4966, 0.4959], ["Ga", 0.0039, 0.8373, 0.4964], ["Ga", 0.9985, 0.331, 0.4978], ["N", 0.0, 0.5, 0.4847], ["N", 0.1667, 0.8333, 0.4847], ["N", 0.0, 0.0, 0.4847], ["N", 0.1667, 0.3333, 0.4847], ["N", 0.3333, 0.6667, 0.4847], ["N", 0.3333, 0.1667, 0.4847], ["N", 0.5, 0.5, 0.4847], ["N", 0.6667, 0.8333, 0.4847], ["N", 0.5, 0.0, 0.4847], ["N", 0.6667, 0.3333, 0.4847], ["N", 0.8333, 0.6667, 0.4847], ["N", 0.8333, 0.1667, 0.4847], ["Ga", 0.0, 0.5, 0.4465], ["Ga", 0.1667, 0.8333, 0.4465], ["Ga", 0.0, 0.0, 0.4465], ["Ga", 0.1667, 0.3333, 0.4465], ["Ga", 0.3333, 0.6667, 0.4465], ["Ga", 0.3333, 0.1667, 0.4465], ["Ga", 0.5, 0.5, 0.4465], ["Ga", 0.6667, 0.8333, 0.4465], ["Ga", 0.5, 0.0, 0.4465], ["Ga", 0.6667, 0.3333, 0.4465], ["Ga", 0.8333, 0.6667, 0.4465], ["Ga", 0.8333, 0.1667, 0.4465], ["N", 0.1667, 0.6667, 0.434], ["N", 0.3333, 1.0, 0.434], ["N", 0.1667, 0.1667, 0.434], ["N", 0.3333, 0.5, 0.434], ["N", 0.5, 0.8333, 0.434], ["N", 0.5, 0.3333, 0.434], ["N", 0.6667, 0.6667, 0.434], ["N", 0.8333, 1.0, 0.434], ["N", 0.6667, 0.1667, 0.434], ["N", 0.8333, 0.5, 0.434], ["N", 0.0, 0.8333, 0.434], ["N", 1.0, 0.3333, 0.434], ["Ga", 0.1667, 0.6667, 0.3958], ["Ga", 0.3333, 1.0, 0.3958], ["Ga", 0.1667, 0.1667, 0.3958], ["Ga", 0.3333, 0.5, 0.3958], ["Ga", 0.5, 0.8333, 0.3958], ["Ga", 0.5, 0.3333, 0.3958], ["Ga", 0.6667, 0.6667, 0.3958], ["Ga", 0.8333, 1.0, 0.3958], ["Ga", 0.6667, 0.1667, 0.3958], ["Ga", 0.8333, 0.5, 0.3958], ["Ga", 0.0, 0.8333, 0.3958], ["Ga", 1.0, 0.3333, 0.3958], ["N", 0.0, 0.5, 0.3833], ["N", 0.1667, 0.8333, 0.3833], ["N", 0.0, 0.0, 0.3833], ["N", 0.1667, 0.3333, 0.3833], ["N", 0.3333, 0.6667, 0.3833], ["N", 0.3333, 0.1667, 0.3833], ["N", 0.5, 0.5, 0.3833], ["N", 0.6667, 0.8333, 0.3833], ["N", 0.5, 0.0, 0.3833], ["N", 0.6667, 0.3333, 0.3833], ["N", 0.8333, 0.6667, 0.3833], ["N", 0.8333, 0.1667, 0.3833], ["Ga", 0.0, 0.5, 0.345], ["Ga", 0.1667, 0.8333, 0.345], ["Ga", 0.0, 0.0, 0.345], ["Ga", 0.1667, 0.3333, 0.345], ["Ga", 0.3333, 0.6667, 0.345], ["Ga", 0.3333, 0.1667, 0.345], ["Ga", 0.5, 0.5, 0.345], ["Ga", 0.6667, 0.8333, 0.345], ["Ga", 0.5, 0.0, 0.345], ["Ga", 0.6667, 0.3333, 0.345], ["Ga", 0.8333, 0.6667, 0.345], ["Ga", 0.8333, 0.1667, 0.345], ["N", 0.1667, 0.6667, 0.3325], ["N", 0.3333, 1.0, 0.3325], ["N", 0.1667, 0.1667, 0.3325], ["N", 0.3333, 0.5, 0.3325], ["N", 0.5, 0.8333, 0.3325], ["N", 0.5, 0.3333, 0.3325], ["N", 0.6667, 0.6667, 0.3325], ["N", 0.8333, 1.0, 0.3325], ["N", 0.6667, 0.1667, 0.3325], ["N", 0.8333, 0.5, 0.3325], ["N", 0.0, 0.8333, 0.3325], ["N", 1.0, 0.3333, 0.3325], ["H", 0.3333, 1.0, 0.3126], ["H", 0.1667, 0.1667, 0.3126], ["H", 0.3333, 0.5, 0.3126], ["H", 0.5, 0.8333, 0.3126], ["H", 0.6667, 0.6667, 0.3126], ["H", 0.6667, 0.1667, 0.3126], ["H", 0.8333, 0.5, 0.3126], ["H", 0.0, 0.8333, 0.3126], ["H", 1.0, 0.3333, 0.3126], ["Ga", 0.9991, 0.4998, 0.0085], ["Ga", 0.1437, 0.8216, 0.9993], ["Ga", 0.0074, 0.0083, 0.0127], ["Ga", 0.172, 0.3411, 0.9967], ["Ga", 0.3272, 0.673, 0.9996], ["Ga", 0.3389, 0.1722, 0.9971], ["Ga", 0.502, 0.5043, 0.9978], ["Ga", 0.6734, 0.8293, 0.9979], ["Ga", 0.5058, 0.0021, 0.9916], ["Ga", 0.6727, 0.3383, 0.9983], ["Ga", 0.8594, 0.6825, 0.9997], ["Ga", 0.8338, 0.1697, 0.997], ["N", 0.1633, 0.6697, 0.0146], ["N", 0.3242, 0.995, 0.0085], ["N", 0.1757, 0.1764, 0.0125], ["N", 0.3346, 0.5071, 0.0119], ["N", 0.5065, 0.8343, 0.0104], ["N", 0.5027, 0.3346, 0.0113], ["N", 0.6776, 0.6659, 0.0111], ["N", 0.8351, 0.0031, 0.0121], ["N", 0.6702, 0.1703, 0.0112], ["N", 0.8349, 0.5053, 0.0136], ["N", 0.002, 0.8415, 0.0176], ["N", 0.0025, 0.3328, 0.0118], ["Ga", 0.1689, 0.6691, 0.0521], ["Ga", 0.3329, 0.9995, 0.0482], ["Ga", 0.174, 0.1733, 0.0514], ["Ga", 0.3344, 0.502, 0.0496], ["Ga", 0.501, 0.8346, 0.0489], ["Ga", 0.5008, 0.3339, 0.0495], ["Ga", 0.6677, 0.6662, 0.0495], ["Ga", 0.828, 0.9997, 0.0512], ["Ga", 0.6656, 0.1664, 0.049], ["Ga", 0.8304, 0.4999, 0.0515], ["Ga", 0.0001, 0.8308, 0.0539], ["Ga", 0.0003, 0.3303, 0.0507], ["N", 0.0, 0.5, 0.0632], ["N", 0.1667, 0.8333, 0.0632], ["N", 0.0, 0.0, 0.0632], ["N", 0.1667, 0.3333, 0.0632], ["N", 0.3333, 0.6667, 0.0632], ["N", 0.3333, 0.1667, 0.0632], ["N", 0.5, 0.5, 0.0632], ["N", 0.6667, 0.8333, 0.0632], ["N", 0.5, 0.0, 0.0632], ["N", 0.6667, 0.3333, 0.0632], ["N", 0.8333, 0.6667, 0.0632], ["N", 0.8333, 0.1667, 0.0632], ["Ga", 0.0, 0.5, 0.1014], ["Ga", 0.1667, 0.8333, 0.1014], ["Ga", 0.0, 0.0, 0.1014], ["Ga", 0.1667, 0.3333, 0.1014], ["Ga", 0.3333, 0.6667, 0.1014], ["Ga", 0.3333, 0.1667, 0.1014], ["Ga", 0.5, 0.5, 0.1014], ["Ga", 0.6667, 0.8333, 0.1014], ["Ga", 0.5, 0.0, 0.1014], ["Ga", 0.6667, 0.3333, 0.1014], ["Ga", 0.8333, 0.6667, 0.1014], ["Ga", 0.8333, 0.1667, 0.1014], ["N", 0.1667, 0.6667, 0.1139], ["N", 0.3333, 1.0, 0.1139], ["N", 0.1667, 0.1667, 0.1139], ["N", 0.3333, 0.5, 0.1139], ["N", 0.5, 0.8333, 0.1139], ["N", 0.5, 0.3333, 0.1139], ["N", 0.6667, 0.6667, 0.1139], ["N", 0.8333, 1.0, 0.1139], ["N", 0.6667, 0.1667, 0.1139], ["N", 0.8333, 0.5, 0.1139], ["N", 0.0, 0.8333, 0.1139], ["N", 1.0, 0.3333, 0.1139], ["Ga", 0.1667, 0.6667, 0.1522], ["Ga", 0.3333, 1.0, 0.1522], ["Ga", 0.1667, 0.1667, 0.1522], ["Ga", 0.3333, 0.5, 0.1522], ["Ga", 0.5, 0.8333, 0.1522], ["Ga", 0.5, 0.3333, 0.1522], ["Ga", 0.6667, 0.6667, 0.1522], ["Ga", 0.8333, 1.0, 0.1522], ["Ga", 0.6667, 0.1667, 0.1522], ["Ga", 0.8333, 0.5, 0.1522], ["Ga", 0.0, 0.8333, 0.1522], ["Ga", 1.0, 0.3333, 0.1522], ["N", 0.0, 0.5, 0.1647], ["N", 0.1667, 0.8333, 0.1647], ["N", 0.0, 0.0, 0.1647], ["N", 0.1667, 0.3333, 0.1647], ["N", 0.3333, 0.6667, 0.1647], ["N", 0.3333, 0.1667, 0.1647], ["N", 0.5, 0.5, 0.1647], ["N", 0.6667, 0.8333, 0.1647], ["N", 0.5, 0.0, 0.1647], ["N", 0.6667, 0.3333, 0.1647], ["N", 0.8333, 0.6667, 0.1647], ["N", 0.8333, 0.1667, 0.1647], ["Ga", 0.0, 0.5, 0.2029], ["Ga", 0.1667, 0.8333, 0.2029], ["Ga", 0.0, 0.0, 0.2029], ["Ga", 0.1667, 0.3333, 0.2029], ["Ga", 0.3333, 0.6667, 0.2029], ["Ga", 0.3333, 0.1667, 0.2029], ["Ga", 0.5, 0.5, 0.2029], ["Ga", 0.6667, 0.8333, 0.2029], ["Ga", 0.5, 0.0, 0.2029], ["Ga", 0.6667, 0.3333, 0.2029], ["Ga", 0.8333, 0.6667, 0.2029], ["Ga", 0.8333, 0.1667, 0.2029], ["N", 0.1667, 0.6667, 0.2154], ["N", 0.3333, 1.0, 0.2154], ["N", 0.1667, 0.1667, 0.2154], ["N", 0.3333, 0.5, 0.2154], ["N", 0.5, 0.8333, 0.2154], ["N", 0.5, 0.3333, 0.2154], ["N", 0.6667, 0.6667, 0.2154], ["N", 0.8333, 1.0, 0.2154], ["N", 0.6667, 0.1667, 0.2154], ["N", 0.8333, 0.5, 0.2154], ["N", 0.0, 0.8333, 0.2154], ["N", 1.0, 0.3333, 0.2154], ["H", 0.3333, 1.0, 0.2353], ["H", 0.1667, 0.1667, 0.2353], ["H", 0.3333, 0.5, 0.2353], ["H", 0.5, 0.8333, 0.2353], ["H", 0.6667, 0.6667, 0.2353], ["H", 0.6667, 0.1667, 0.2353], ["H", 0.8333, 0.5, 0.2353], ["H", 0.0, 0.8333, 0.2353], ["H", 1.0, 0.3333, 0.2353], ["Sr", 0.7511, 0.8188, 0.8895], ["O", 0.305, 0.3928, 0.6672], ["O", 0.2795, 0.9544, 0.6289], ["Sr", 0.8927, 0.2078, 0.7728], ["Si", 0.2449, 0.2699, 0.8461], ["Sr", 0.479, 0.7219, 0.9439], ["O", 0.9633, 0.42, 0.7082], ["N", 0.3311, 0.4079, 0.7792], ["Sr", 0.3393, 0.3544, 0.6164], ["N", 0.8163, 0.4157, 0.6302], ["N", 0.2923, 0.438, 0.8357], ["O", 0.0738, 0.6545, 0.7614], ["Si", 0.711, 0.6471, 0.6897], ["Si", 0.3975, 0.8672, 0.8956], ["N", 0.5136, 0.8068, 0.8937], ["N", 0.016, 0.2657, 0.6773], ["O", 0.7055, 0.3714, 0.5831], ["Sr", 0.7763, 0.2474, 0.6725], ["Sr", 0.0725, 0.2865, 0.9184], ["N", 0.4884, 0.5, 0.9613], ["O", 0.0521, 0.991, 0.7556], ["Sr", 0.9378, 0.002, 0.9552], ["O", 0.8936, 0.4658, 0.8624], ["N", 0.7276, 0.521, 0.6733], ["Sr", 0.9671, 0.0987, 0.6058], ["O", 0.171, 0.137, 0.6902], ["O", 0.1696, 0.003, 0.9], ["Si", 0.3407, 0.3555, 0.9508], ["Si", 0.0549, 0.3401, 0.708], ["Si", 0.6987, 0.4689, 0.6411], ["O", 0.724, 0.7835, 0.5836], ["Sr", 0.5264, 0.2838, 0.7794], ["N", 0.8198, 0.2021, 0.5915], ["Sr", 0.0642, 0.5878, 0.9421], ["N", 0.1801, 0.3255, 0.9608], ["O", 0.3386, 0.1985, 0.9589], ["Sr", 0.2236, 0.553, 0.7577], ["Sr", 0.197, 0.8982, 0.7695], ["Si", 0.1429, 0.4871, 0.5941], ["N", 0.4368, 0.9169, 0.7398], ["O", 0.8928, 0.6043, 0.9057], ["O", 0.7095, 0.8178, 0.9623], ["Sr", 0.079, 0.7644, 0.8746], ["Sr", 0.3579, 0.8851, 0.6922], ["Si", 0.8463, 0.448, 0.8935], ["N", 0.0749, 0.3948, 0.7982], ["N", 0.6317, 0.6362, 0.8531], ["N", 0.0021, 0.7465, 0.9695], ["O", 0.3893, 0.2595, 0.853], ["Sr", 0.9249, 0.6791, 0.5968], ["N", 0.2999, 0.133, 0.5887], ["O", 0.5265, 0.5847, 0.6915], ["Sr", 0.0795, 0.5469, 0.6633], ["Sr", 0.5327, 0.1432, 0.6148], ["Sr", 0.4685, 0.3149, 0.6865], ["O", 0.4563, 0.0143, 0.9129], ["O", 0.7905, 0.8044, 0.676], ["Sr", 0.0766, 0.9219, 0.6591], ["O", 0.7063, 0.599, 0.6208], ["O", 0.4238, 0.0477, 0.7985], ["O", 0.3512, 0.6648, 0.6752], ["O", 0.1727, 0.8341, 0.5834], ["Sr", 0.5276, 0.5627, 0.8074], ["Sr", 0.283, 0.0168, 0.8336], ["O", 0.9225, 0.3812, 0.9108], ["Si", 0.514, 0.0903, 0.7387], ["Sr", 0.5836, 0.934, 0.8479], ["Sr", 0.5585, 0.9584, 0.784], ["Si", 0.615, 0.6537, 0.6024], ["O", 0.6948, 0.4699, 0.8051], ["O", 0.8527, 0.158, 0.9617], ["O", 0.1476, 0.3444, 0.5845], ["O", 0.0031, 0.2218, 0.7313], ["O", 0.175, 0.5146, 0.6245], ["O", 0.7782, 0.0694, 0.8147], ["Sr", 0.3592, 0.7845, 0.6134], ["Sr", 0.2315, 0.2278, 0.7413], ["O", 0.2791, 0.6171, 0.5799], ["Sr", 0.3874, 0.5446, 0.8781], ["O", 0.7212, 0.3757, 0.9636], ["O", 0.282, 0.6949, 0.9658], ["O", 0.6753, 0.3492, 0.8961], ["Si", 0.0634, 0.0477, 0.8859], ["O", 0.1336, 0.1701, 0.6407], ["N", 0.4509, 0.1919, 0.7296], ["O", 0.5358, 0.3396, 0.6397], ["O", 0.3432, 0.3729, 0.9182], ["O", 0.5285, 0.6966, 0.6215], ["O", 0.9741, 0.9225, 0.8645], ["O", 0.6565, 0.1689, 0.7574], ["O", 0.5751, 0.0282, 0.663], ["Si", 0.3525, 0.5301, 0.688], ["O", 0.7695, 0.68, 0.7192], ["O", 0.3594, 0.901, 0.8657], ["N", 0.995, 0.4932, 0.5848], ["O", 0.1114, 0.7599, 0.6851], ["O", 0.2426, 0.7545, 0.9091], ["Si", 0.1469, 0.2369, 0.6692], ["Sr", 0.6877, 0.1866, 0.9365], ["Sr", 0.9448, 0.9435, 0.8162], ["Sr", 0.6511, 0.4217, 0.8498], ["Si", 0.2034, 0.9723, 0.6024], ["Sr", 0.9746, 0.2818, 0.841], ["O", 0.9472, 0.0331, 0.9084], ["Si", 0.8348, 0.3602, 0.5983], ["Sr", 0.9524, 0.6214, 0.7208], ["O", 0.0398, 0.9169, 0.6122], ["Sr", 0.5986, 0.8224, 0.6608], ["Sr", 0.4059, 0.2075, 0.8996], ["O", 0.0771, 0.8167, 0.8169], ["O", 0.4917, 0.965, 0.5845], ["O", 0.5116, 0.5211, 0.5838], ["Si", 0.2115, 0.3601, 0.8041], ["Sr", 0.2695, 0.9394, 0.9444], ["N", 0.2355, 0.4529, 0.7127], ["Sr", 0.923, 0.9593, 0.7184], ["Sr", 0.9616, 0.5758, 0.8023], ["N", 0.6446, 0.7514, 0.8447], ["N", 0.1379, 0.214, 0.8735], ["Sr", 0.7285, 0.5696, 0.9451], ["N", 0.1525, 0.1856, 0.8181]]}, "definitions": "The barrier for holes is the channel's valence edge less the insulator's, and that for electrons is the insulator's conduction edge less the channel's. By our own rule, the glass's valence edge passes over one filled level for every 20 anions, which in oxides usually puts it 0.2 to 0.7 eV under the highest, and with nitrogen can put it further. Its conduction edge passes over up to as many empty levels that are spread over fewer than ten atoms.", "notes_on_the_results": {"why_null": "Most of this design's stacks have no gap, so charge can cross their interfaces and pin the line-up. The mean barriers are left null, as are those of each stack with no gap."}, "run_times": ["r²SCAN and HSE06 on the channel's crystal (4 atoms): 11 s on 16 vCPUs (Intel Xeon).", "melt, quench and vibrations of the glass with PET-MAD, 6 runs (113 atoms): 2,794 to 3,001 s each on 4 vCPUs (AMD EPYC).", "r²SCAN relaxation of the glass in the DFT code, 6 runs (113 atoms): 117 to 831 s each on 16 vCPUs (AMD EPYC, Intel Xeon).", "levels of the glass in the DFT code, once with HSE06 and twice with dielectric-dependent PBE0, 6 runs (113 atoms): 263 to 908 s each on 16 vCPUs (AMD EPYC, Intel Xeon).", "melt and quench of the insulator on the channel with PET-MAD, 10 runs (289 atoms): 838 to 3,584 s each on 16 vCPUs (AMD EPYC, Intel Xeon).", "r²SCAN relaxation of the stack in the DFT code, 10 runs (379 atoms): 391 to 1,205 s each on 16 vCPUs (AMD EPYC, Intel Xeon)."]}